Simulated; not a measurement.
{"formula": "NaAg2TcCl8", "space_group": "P2/m", "property": "plasma frequency and Fermi velocity", "method": {"name": "r²SCAN+rVV10", "program": "The DFT code and BoltzTraP2 26.3.1", "known_error": "In our tests on 28 metals, its plasma frequencies missed the measured ones by 13% in the median and were mostly too high, most of all in the magnets Fe and FeSn, at 1.7 and 2.6 times the measured."}, "notes": ["BoltzTraP2 interpolated the bands from 290 irreducible k-points. The sums over the Fermi surface are at 300 K, without spin–orbit coupling. The plasma frequency is Drude's, unscreened. All electrons are taken to have one mean free path λ, which isn't calculated. Correlations that make electrons heavier are left out.", "These are the figures of the magnetic order that is given, and can change much with that order.", "The remaining notes are on the crystal's structure and ground state.", "Without a U, r²SCAN+rVV10 can turn an insulating oxide or halide with moments into a metal.", "r²SCAN+rVV10 can give a metal moments that are too large, or that the real one lacks, and can choose the wrong order."], "structure": {"cell": {"a": 6.152, "b": 7.607, "c": 6.642, "beta": 114.67}, "sites": [["Na", "1a", 0, 0, 0], ["Ag", "2k", 0, 0.228, 0.5], ["Tc", "1b", 0, 0.5, 0], ["Cl", "2m", 0.2654, 0, 0.7569], ["Cl", "2n", 0.2106, 0.5, 0.7697], ["Cl", "4o", 0.2606, 0.2841, 0.2286]], "relaxed_in": "r²SCAN+rVV10", "starting_structure": "a calculated one from the Alexandria database"}, "values": {"plasma_frequency_eV": 0.59, "rms_fermi_velocity_1e5_m_per_s": 1.35, "resistivity_times_mean_free_path_1e-16_ohm_m2": 214, "lowest_plasma_frequency_eV": 0.25, "highest_plasma_frequency_eV": 0.83, "resistivity_times_mean_free_path_along_best_axis_1e-16_ohm_m2": 133, "resistivity_times_mean_free_path_along_worst_axis_1e-16_ohm_m2": 782}, "ground_state": {"method": "r²SCAN+rVV10", "program": "dft", "energy_above_hull_meV_per_atom": 29, "magnetic_order": "antiferromagnetic"}, "notes_on_the_results": {"notes": ["The plasma frequency is 0.83 eV along b, 0.54 at 8° from [101] and 0.25 at 13° from [10−1], with a root mean square of 0.59. On their own k-mesh, these sums have 0.17 states per eV and atom at the Fermi level.", "The resistivity times λ is 133 × 10⁻¹⁶ Ω m² along b, 191 at 6° from [101] and 782 at 11° from [10−1], with a harmonic mean of 214.", "The remaining notes are on the crystal's structure and ground state.", "The ground state's Fermi level lies about 0.2 eV below a gap of about 0.9 eV, with 2 holes between them for every 24 atoms."]}, "run_times": {"this_property": ["r²SCAN+rVV10 single point with band energies, 5 runs (24 atoms, 192 k-points, spin-polarised): from 67 s (bands at 44 k-points) to 5.0 min (bands at 320 k-points) on 16 vCPUs (Intel Xeon), summing to 12 min.", "BoltzTraP2, band interpolation and Boltzmann transport, 3 runs (24 atoms, 8 bands): from 4 s (44 irreducible k-points) to 4 s (290 irreducible k-points) on 4 vCPUs (AMD EPYC), summing to 12 s.", "Together these used 3.3 vCPU-hours."]}}